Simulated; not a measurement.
{"formula": "Y2AlF9", "space_group": "P-3m1", "property": "orbital make-up of the electronic states", "method": {"name": "r²SCAN, with Löwdin's projections of the states", "program": "our DFT code", "known_error": "In our tests on 61 crystals, our DFT code and VASP agreed within 0.05 eV on a centre and 1 point on a share nine times in ten, but another choice of orbitals often changes a share by 10 to 60% of itself, and typically moves a centre by 0.1 eV, or by 0.3 for an early metal's d and 0.7 for a metal's p."}, "notes": ["Our DFT code projects the states on free atoms' orbitals, made orthogonal by Löwdin's method, and our own script averages over energy, so counts and shares are approximate.", "A shell's centre is the mean energy of the middle 80% of its filled states, over all its element's atoms, and its marks are the means around their 10% and 90% points. Its count includes its share of the bonds, so a formally empty shell has one too.", "What a shell has below the lowest energy that is counted, as in the 2s bands of N, O and F, is left out, so its count can be short.", "Energies are from the valence-band top, and states are counted down to −12 eV. A shell may have gaps between its marks, so its centre is a mean and needn't be a level. Weight in a distant band can pull a mark far out, and the centre too.", "The shares of the highest filled and the lowest empty state are means over any states that are degenerate with them. Those within 0.3 eV can differ, since a flatter band nearby can outweigh that state.", "The d shell of Y is wide enough to take in part of the neighbours' states, so its weight in the filled states can be too high.", "The remaining notes are on the crystal's structure and ground state.", "The gap of a halide in r²SCAN is typically 25 to 35% too narrow, by our tests."], "caution": "Some of these results are doubtful; see the notes after them.", "structure": {"cell": {"a": 5.77, "c": 7.152}, "sites": [["Y", "2d", "1/3", "2/3", 0.309], ["Al", "1a", 0, 0, 0], ["F", "3f", 0.5, 0, 0.5], ["F", "6i", 0.1487, 0.8513, 0.1445]], "relaxed_in": "r²SCAN", "starting_structure": "a calculated one, made by putting other elements into a structure from the Materials Project or the Crystallography Open Database and relaxing it with the learned potential PET-OMat"}, "values": {"filled_shells": {"Y 4d": {"electrons_per_atom": 0.9, "centre_eV": -1.82, "lower_mark_eV": -3.2, "upper_mark_eV": -0.9}, "Al 3p": {"electrons_per_atom": 0.5, "centre_eV": -2.89, "lower_mark_eV": -3.2, "upper_mark_eV": -1.2}, "F 2p": {"electrons_per_atom": 5.6, "centre_eV": -1.28, "lower_mark_eV": -2.9, "upper_mark_eV": -0.2}}, "shares_within_0.3_eV_of_the_valence_band_top_percent": {"F 2p": 99}, "shares_within_0.3_eV_of_the_conduction_band_bottom_percent": {"Y 4d": 1, "Al 3p": 1, "F 2p": 1, "the rest": 97}, "shares_of_the_highest_filled_state_percent": {"F 2p": 100}, "shares_of_the_lowest_empty_state_percent": {"Y 4d": 1, "the rest": 99}}, "ground_state": {"method": "r²SCAN", "program": "our DFT code", "energy_above_hull_meV_per_atom": 73, "magnetic_order": "none"}, "notes_on_the_results": {"notes": ["The rest of the states lies in shells that aren't named, such as most elements' outer s, or in no orbital, as between the atoms. At the conduction-band bottom it is so large that the named shells are a poor description. Most metals' empty p shells aren't projected on, so their neighbours' counts and shares take in part of that weight.", "The remaining notes are on the crystal's structure and ground state.", "The crystal's relaxation began in space group P321 with 12 atoms in the primitive cell, and ended within 0.03 Å of the higher symmetry of space group P-3m1."]}, "run_times": {"this_property": ["Our DFT code, r²SCAN single point with density of states (12 atoms, 100 k-points, 968-point k-mesh for the density of states): 15 s on 16 vCPUs (AMD EPYC)."]}}